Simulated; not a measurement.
{"formula": "SrZrP2", "space_group": "R-3m", "property": "electric field gradients and quadrupole couplings", "method": {"name": "r²SCAN", "program": "dft", "known_error": "In our tests on 74 crystals, 83 quadrupole couplings of various elements lay typically 10% from the measured ones, and within 25% four times in five, though small ones can be far off."}, "notes": ["The gradients are for atoms at rest. Vzz is the tensor's principal value of largest size. A coupling is the size of eQVzz/h, for the isotope's tabulated quadrupole moment Q (Stone, IAEA, INDC(NDS)-0833, 2021)."], "caution": "Some of these results are doubtful; see the notes after them.", "values": {"sites": {"Sr": {"Vzz_1e21_V_per_m2": -2.15, "asymmetry": 0.0, "Vzz_axis": "along c", "isotope": "87Sr", "quadrupole_coupling_size_MHz": 15.9, "highest_NQR_line_MHz": 2.64}, "Zr": {"Vzz_1e21_V_per_m2": -1.6, "asymmetry": 0.0, "isotope": "91Zr", "quadrupole_coupling_size_MHz": 6.8, "highest_NQR_line_MHz": 2.04}, "P": {"Vzz_1e21_V_per_m2": -0.58, "asymmetry": 0.0}}}, "structure": {"cell": {"a": 3.936, "c": 20.681}, "sites": [["Sr", "3a", 0, 0, 0], ["Zr", "3b", 0, 0, 0.5], ["P", "6c", 0, 0, 0.2369]], "relaxed_in": "r²SCAN", "starting_structure": "a calculated one, made by putting other elements into a structure from the Materials Project or the Crystallography Open Database and relaxing it with the learned potential PET-OMat"}, "ground_state": {"method": "r²SCAN", "program": "dft", "energy_above_hull_meV_per_atom": 0, "magnetic_order": "none"}, "notes_on_the_results": {"notes": ["At Zr and P, a coarser mesh of k-points may change the gradient by up to a quarter, or by 0.04 × 10²¹ V/m² where it is small."]}, "run_times": {"this_property": ["r²SCAN single point with electric field gradients (4 atoms, 10,976 k-points): 10 s on 16 vCPUs (AMD EPYC).", "r²SCAN single point with electric field gradients (4 atoms, 4,624 k-points): 16 s on 4 vCPUs (AMD EPYC).", "Together these used 3.7 vCPU-minutes."]}}